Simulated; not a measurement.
{"material": "amorphous La₇₂Sr₂₈ oxide", "nominal_atomic_percent": {"La": 30.51, "O": 57.63, "Sr": 11.86}, "how_its_cells_were_made": "The learned potential PET-MAD-S 1.6 cooled 6 melts of about 98 atoms (starting temperature 4000 to 4300 K) at 87 to 280 K/ps, with its pressure corrected to DFT's, to 45% of their starting temperature, and then to 300 K in a few ps. VASP, in r²SCAN+rVV10 without spin, then relaxed each glass's atoms and volume at 0 K. Springs kept the hot anions from pairing. So fast a quench leaves more disorder than a real glass has, and the composition may really crystallise or unmix.", "remarks": ["Some of these results are doubtful; see the notes after them."], "cell": "Number 5 of 5. One cell's values scatter about the glass's.", "atoms_in_the_cell": {"La": 30, "O": 56, "Sr": 11}, "structure": {"method": "A learned potential's quench, last relaxed in r²SCAN+rVV10 by our DFT code.", "cubic_cell_side_angstrom": 12.028, "positions_angstrom": {"La": [[3.0, 2.09, 9.69], [3.08, 8.13, 6.04], [6.87, 1.93, 9.11], [7.61, 10.96, 2.79], [10.21, 6.07, 3.06], [6.58, 5.27, 9.52], [9.29, 0.81, 0.03], [7.16, 5.33, 5.65], [11.55, 11.36, 2.91], [0.47, 2.99, 3.1], [1.12, 0.86, 5.92], [3.8, 2.27, 3.45], [9.28, 2.49, 3.07], [4.94, 8.34, 1.99], [3.65, 10.89, 3.91], [10.51, 8.68, 5.32], [1.16, 5.53, 9.44], [10.91, 9.54, 11.82], [5.03, 8.07, 8.81], [3.85, 5.24, 11.9], [4.11, 4.08, 6.98], [7.89, 7.78, 11.77], [5.68, 2.18, 0.45], [0.78, 5.18, 6.01], [0.7, 9.83, 7.65], [11.76, 0.21, 9.56], [9.67, 0.03, 6.01], [2.4, 0.15, 0.86], [4.09, 11.27, 7.62], [6.37, 1.62, 5.8]], "O": [[0.68, 7.84, 6.45], [5.18, 3.66, 4.9], [11.46, 4.7, 10.47], [2.21, 4.02, 10.83], [8.01, 0.92, 4.27], [5.78, 9.89, 3.59], [3.19, 8.49, 3.78], [10.01, 7.68, 10.85], [8.75, 10.14, 4.61], [0.74, 10.19, 1.19], [2.16, 2.57, 1.7], [4.06, 0.83, 11.31], [2.02, 3.92, 7.96], [8.76, 6.36, 1.31], [11.32, 5.42, 7.7], [5.97, 6.63, 3.84], [9.78, 11.1, 10.55], [2.99, 5.81, 5.86], [11.19, 1.14, 7.47], [11.06, 8.32, 3.09], [7.42, 7.59, 9.36], [8.53, 4.49, 3.96], [1.3, 1.01, 11.03], [0.43, 5.5, 3.74], [7.94, 2.76, 1.18], [1.91, 0.24, 8.16], [11.08, 1.54, 4.53], [4.79, 3.91, 1.83], [5.21, 3.48, 10.37], [6.98, 3.5, 7.19], [5.11, 9.18, 6.72], [11.13, 1.34, 1.69], [3.29, 6.85, 10.21], [2.86, 9.19, 8.43], [10.75, 4.17, 1.85], [4.8, 1.65, 7.99], [9.63, 10.94, 1.5], [5.57, 10.24, 9.38], [7.12, 0.75, 11.13], [7.71, 0.37, 7.47], [5.47, 6.0, 7.51], [6.84, 9.44, 0.96], [4.39, 0.58, 5.3], [4.8, 0.65, 2.12], [8.78, 7.06, 5.85], [0.38, 9.85, 10.04], [6.17, 6.16, 11.83], [2.48, 10.55, 5.95], [10.55, 1.93, 10.57], [8.29, 3.92, 9.76], [10.1, 9.66, 7.54], [1.78, 0.31, 3.38], [11.66, 10.88, 5.38], [3.2, 6.73, 1.49], [1.95, 3.0, 4.98], [3.7, 9.96, 0.81]], "Sr": [[9.51, 4.6, 11.8], [6.89, 5.07, 2.11], [9.8, 7.25, 8.44], [6.86, 8.61, 5.26], [10.38, 3.39, 8.61], [8.13, 10.38, 8.9], [5.55, 10.99, 11.61], [1.31, 7.96, 2.44], [0.3, 2.99, 11.95], [3.76, 5.55, 3.6], [2.45, 9.05, 10.9]]}}, "density": {"method": "The volume that VASP's r²SCAN+rVV10 gave after the learned potential's quench.", "known_error": "It was 4% from the measured density (root mean square) in 45 oxide glasses and dense films.", "g_per_cm3": 5.75}, "thermal_conductivity": {"method": "Calculated by the harmonic theory of Allen and Feldman, in r²SCAN+rVV10 without spin, by our plane-wave PAW DFT code. That relaxed the cell's atoms again at its volume, to 0.003 eV/Å, and found its force constants by perturbation theory, at 500 eV and Γ. They were interpolated to 4×4×4 wavevectors, with the long-ranged forces of the Born charges. A mode's diffusivity sums its couplings to the others by the heat flux, and we gave that sum's delta function a Gaussian's standard deviation of 0.77 meV, which is four spacings of the lower half of the modes. The modes have Bose–Einstein statistics, and the structure is frozen at every temperature. Anharmonicity, the long free paths of sound waves, any electrons' heat and a film's interfaces are left out.", "known_error": "It usually reads low, and it failed its check on films. For about 55 bulk oxide glasses at room temperature, it gave a median 0.8 of the measured value, and 0.65 to 1.1 for eight in ten. About a quarter of those were measured as diffusivities, which we multiplied by our own heat capacities. For 19 oxide and nitride films the median was 0.8 too, but that range was 0.5 to 1.6, and it predicted the changes between one laboratory's films no better than assuming none. In–Zn and In–Ga–Zn oxides read 0.45 to 0.75, and no oxide of Hf or Zr could be checked. Other temperatures are nearly unchecked, and the cold values can be much lower still, as Si₃N₄'s was at 100 K.", "cautions": ["Some of these results are doubtful; see the notes after them."], "at_300_k_w_per_m_k": 0.728, "along_x_y_and_z_at_300_k_w_per_m_k": [0.729, 0.724, 0.732], "by_temperature_w_per_m_k": {"100 K": 0.456, "150 K": 0.579, "200 K": 0.653, "250 K": 0.699, "300 K": 0.728, "400 K": 0.761, "500 K": 0.778, "600 K": 0.788}, "notes_on_the_results": {"cautions": ["In this cell, some interpolated modes away from Γ are imaginary, and are left out."]}}, "dielectric_response": {"method": "Perturbation theory in r²SCAN+rVV10 by our DFT code, on a shifted 2×2×2 mesh, with the ions' part from the harmonic modes at Γ. One soft mode can dominate that part in a cell.", "known_error": "These weren't themselves checked against measurements. In 356 oxide cells both constants were a median 2% above those of a method in VASP, whose static constant erred by about 25% against measured oxides. That one was 1.6 to 1.8 times too high for five of nine films with much La or Zr, and only 0.4 to 0.6 of the four highest measured constants, those of Nb₂O₅, SrTa₂O₆, LaLuO₃ and a bismuth borate.", "electronic_dielectric_constant": 4.07, "static_dielectric_constant": 21.9, "mean_born_charges_e": {"La": 3.93, "O": -2.59, "Sr": 2.47}}, "notes_on_the_results": {"remarks": ["1 of the 6 melts showed Bragg peaks at first, and ended amorphous only when cooled again, faster.", "1 of the 6 melts ended with crystallites or stacked layers, and is left out."]}, "run_times": ["r²SCAN+rVV10 relaxation, perturbation theory with a field and Allen–Feldman sums in our DFT code (97 atoms): 701 s on 16 vCPUs (AMD EPYC)."]}